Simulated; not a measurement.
{"formula": "Pd2Te3", "space_group": "P-3m1", "property": "phonon spectrum", "method": {"name": "harmonic phonons by finite displacements in r²SCAN+rVV10", "program": "The DFT code for the forces and phonopy 4.13 for the interpolation, with our own scripts for the force constants and sums", "known_error": "In our tests on crystals that r²SCAN makes metals without moments, the entropy at 298 K was typically 2% from the measured one and at worst 13% too low (13 crystals), the highest optical frequency at Γ, without any longitudinal shift, typically 4% and at worst 14% (14), and the zone's boundary wasn't tested."}, "notes": ["The force constants are from frozen waves at 8 distinct wavevectors, on a superlattice that is at least 16 Å across.", "The k-mesh stands for a supercell 43 Å across, and not the 48 or more that we aim at in a metal, to keep within our limits on one calculation's memory and time. The softest waves were calculated again with more k-points.", "The electrons are smeared by 0.15 eV, which weakens any anomaly that comes from the Fermi surface.", "The sums over the modes are given whether or not the crystal survives to each temperature, and leave out anharmonicity, thermal expansion and the electrons' part.", "The k-points can move a metal's low modes far: in our tests a denser mesh raised one by half in one metal, and made a large imaginary one real in another.", "An instability that the Fermi surface causes between the calculated wavevectors could be missed, as could a weak one to a uniform strain.", "The Debye temperature is that of a Debye spectrum with the same mean frequency, and can lie far from the usual one, which rests on the sound waves.", "The dispersion's lines are in the reciprocal axes of the conventional cell, and run from Γ up to the wave that doubles the primitive cell. A point with * is interpolated, which is least sure for the lowest branches, and can make a real mode imaginary.", "The values leave out spin–orbit coupling."], "caution": "The crystal's structure or ground state is in some doubt; see the notes after the results.", "values": {"has_imaginary_modes": false, "highest_frequency_cm-1": 174, "optical_frequencies_at_gamma_cm-1": [31, 31, 36, 36, 57, 63, 63, 72, 85, 85, 107, 107, 114, 119, 119, 126, 128, 132, 154, 156, 156, 159, 159, 161, 168, 174, 174], "frequencies_at_zone_boundary_cm-1": {"A": [18, 18, 20, 20, 30, 38, 40, 40, 59, 59, 81, 89, 89, 106, 106, 113, 122, 122, 125, 127, 133, 155, 156, 156, 160, 160, 162, 168, 174, 174], "M": [49, 61, 61, 68, 70, 72, 78, 78, 79, 81, 87, 98, 99, 101, 105, 110, 119, 122, 129, 138, 141, 149, 149, 154, 160, 161, 165, 167, 171, 173], "L": [52, 59, 63, 64, 68, 75, 76, 78, 81, 86, 88, 94, 99, 101, 102, 116, 117, 123, 131, 139, 141, 148, 149, 153, 160, 161, 164, 168, 171, 173]}, "dispersion_cm-1": {"(ζ, 0, 0)": {"ζ = 0": [0, 0, 0, 31, 31, 36, 36, 57, 63, 63, 72, 85, 85, 107, 107, 114, 119, 119, 126, 128, 132, 154, 156, 156, 159, 159, 161, 168, 174, 174], "ζ = 1/4": [38, 39, 45, 47, 54, 55, 67, 68, 73, 81, 91, 91, 98, 106, 106, 119, 120, 121, 126, 129, 134, 151, 152, 154, 158, 158, 162, 165, 172, 172], "ζ = 1/2": [49, 61, 61, 68, 70, 72, 78, 78, 79, 81, 87, 98, 99, 101, 105, 110, 119, 122, 129, 138, 141, 149, 149, 154, 160, 161, 165, 167, 171, 173]}, "(ζ, ζ, 0)": {"ζ = 0": [0, 0, 0, 31, 31, 36, 36, 57, 63, 63, 72, 85, 85, 107, 107, 114, 119, 119, 126, 128, 132, 154, 156, 156, 159, 159, 161, 168, 174, 174], "ζ = 1/3*": [66, 66, 75, 75, 81, 83, 85, 85, 85, 93, 93, 96, 98, 98, 106, 106, 124, 130, 130, 135, 138, 147, 147, 154, 154, 158, 160, 166, 166, 171], "ζ = 1/2": [49, 61, 61, 68, 70, 72, 78, 78, 79, 81, 87, 98, 99, 101, 105, 110, 119, 122, 129, 138, 141, 149, 149, 154, 160, 161, 165, 167, 171, 173]}, "(0, 0, ζ)": {"ζ = 0": [0, 0, 0, 31, 31, 36, 36, 57, 63, 63, 72, 85, 85, 107, 107, 114, 119, 119, 126, 128, 132, 154, 156, 156, 159, 159, 161, 168, 174, 174], "ζ = 1/4*": [10, 10, 17, 27, 27, 38, 38, 49, 61, 61, 77, 87, 87, 106, 106, 114, 121, 121, 126, 128, 133, 155, 156, 156, 160, 160, 161, 168, 174, 174], "ζ = 1/2": [18, 18, 20, 20, 30, 38, 40, 40, 59, 59, 81, 89, 89, 106, 106, 113, 122, 122, 125, 127, 133, 155, 156, 156, 160, 160, 162, 168, 174, 174]}}, "density_of_states": {"bin_width_cm-1": 10, "percent_of_modes": [0, 0, 1, 2, 3, 5, 7, 8, 8, 9, 7, 5, 7, 6, 4, 13, 9, 5]}, "mean_frequency_cm-1": 111, "mean_frequency_by_element_cm-1": {"Pd": 124, "Te": 103}, "debye_temperature_of_the_mean_frequency_K": 213, "widest_gap_cm-1": 0, "zero_point_energy_meV_per_atom": 20.7, "vibrational_free_energy_meV_per_atom": {"50 K": 20, "100 K": 13, "200 K": -14, "298 K": -53, "600 K": -217, "1000 K": -495}, "vibrational_entropy_J_per_K_mol_atoms": {"50 K": 6.7, "100 K": 18.0, "200 K": 33.3, "298 K": 42.9, "600 K": 60.1, "1000 K": 72.8}, "isochoric_heat_capacity_J_per_K_mol_atoms": {"50 K": 11.9, "100 K": 20.0, "200 K": 23.5, "298 K": 24.3, "600 K": 24.8, "1000 K": 24.9}, "isochoric_specific_heat_at_298_K_J_per_g_K": 0.204, "mean_on_site_force_constant_N_per_m": {"Pd": 107, "Te": 89}, "rms_displacement_along_one_axis_at_298_K_Å": {"Pd": 0.099, "Te": 0.101}, "rms_displacement_along_one_axis_at_0_K_Å": {"Pd": 0.04, "Te": 0.039}, "rms_displacement_by_axis_at_298_K_Å": {"Pd": {"c": 0.097, "perpendicular to c": 0.1}, "Te": {"c": 0.106, "perpendicular to c": 0.099}}}, "structure": {"cell": {"a": 4.097, "c": 15.978}, "sites": [["Pd", "1a", 0, 0, 0], ["Pd", "1b", 0, 0, 0.5], ["Pd", "2c", 0, 0, 0.1832], ["Te", "2d", "1/3", "2/3", 0.0926], ["Te", "2d", "1/3", "2/3", 0.4154], ["Te", "2d", "1/3", "2/3", 0.7331]], "relaxed_in": "r²SCAN+rVV10", "starting_structure": "a calculated one from the Open Quantum Materials Database"}, "ground_state": {"method": "r²SCAN+rVV10", "program": "dft", "energy_above_hull_meV_per_atom": 13, "magnetic_order": "none"}, "notes_on_the_results": {"notes": ["The zone's boundary is listed only where a wave doubles the cell. The softest mode there has 62% of its kinetic energy on Te and 38% on Pd, and moves the atoms mostly perpendicular to c.", "The spectrum has no gap wider than 6 cm⁻¹.", "The remaining notes are on the crystal's structure and ground state.", "Only estimates put some other structures of this formula higher, so one may still be lower. They rest on stored DFT results in the DFT code's r²SCAN, shifted by a fit to the scale of the DFT code's r²SCAN+rVV10. Only the shift depends on structures that a learned potential relaxed."]}, "run_times": {"this_property": ["r²SCAN+rVV10 single point (10 atoms, 288 k-points): 32 s on 4 vCPUs (Intel Xeon).", "r²SCAN+rVV10 single point, 82 runs: from 12 s (10 atoms, 768 k-points) to 3.6 min (40 atoms, 72 k-points) on 16 vCPUs, summing to 1.8 h.", "phonopy, phonon spectrum and thermal properties from given force constants (10 atoms): 2 s on 4 vCPUs (Intel Xeon).", "phonopy, phonon density of states from given force constants (10 atoms): 2 s on 4 vCPUs (Intel Xeon).", "phonopy, phonon dispersion from given force constants (10 atoms): 1 s on 4 vCPUs (Intel Xeon).", "Together these used 28 vCPU-hours."]}}